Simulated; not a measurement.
{"material": "amorphous Al₀.₉Y₀.₁O₁.₅ on SiGe", "family": "amorphous insulators on silicon, germanium and other cubic channels", "design": {"channel": "SiGe", "host": "Al", "guest": "Y", "share": 0.1, "nitrogen": 0}, "what": "band alignment of amorphous Al₀.₉Y₀.₁O₁.₅ and SiGe(001), as the mean of 10 stacks", "method": "A stack is periodic, with two abrupt interfaces on SiGe(001), and has no native oxide, interlayer or hydrogen. No fixed charge is added. The insulator has just enough extra anions to take the electrons of the faces' cut bonds. The channel is an unstrained, ordered cell of eight atoms, and not a random alloy. The insulator was melted and quenched between the faces by the learned potential PET-MAD, with every mass set to 25 u, under restraints that keep the channel whole, its back bonds free of anions, the anions apart and the film unpolarised. Then r²SCAN relaxed it for up to about eight steps at one k-point, with the channel's inner planes held, and lined up the two sides by the potentials at their atoms. The insulator's edges are medians over 6 cells of the glass alone, which PET-MAD quenched and r²SCAN relaxed. They are from PBE0 with 1/ε∞ of exact exchange, in one snapshot of PET-MAD's zero-point and 300 K vibrations. The channel's edges are HSE06's at r²SCAN's lattice, with the valence edge raised as spin–orbit coupling raises r²SCAN's. The code is our DFT code, but for the channel's lattice and spin–orbit shift and the glass's ε∞, which are VASP's. VASP is version 6.6.1, in our patched build r9 for the channel, and our patched build r10 for the permittivity. Stacks and cells of the glass are tested by their structures, with limits of our own, and those that fail are left out of the means. A stack fails if no chain of bonds leads through its insulator, if it holds a molecule of N₂, or if it partly crystallised. A cell of the glass fails for either of the last two reasons, and also counts as partly crystallised if neighbouring cations' bond-order vectors q₆ overlap by over 0.5 on average. One with a bond between two anions is also run in r²SCAN on 2×2×2 k-points, and fails unless it has a gap of at least 0.5 eV there. Any that fail several tests are counted under only one. The method's own check against measurements was made without these tests. PET-MAD gives forces in two ways, as the gradient of its energy and by a quicker direct prediction, which needn't agree with it. The glass alone was quenched with the gradient. The stacks, and the glasses in the method's own check against measurements, were quenched with the direct forces. On average, the middles of the stacks' films are 94% as dense as the glass. In 1 of the 10 stacks that count, the potential bends inside the channel as if that had lost electrons to the film. The optical permittivity is from r²SCAN in VASP.", "check_against_measurements": {"summary": "This method failed its check, against internal photoemission from one group on 12 channels and photoemission from seven groups on silicon. Between channels, a change in the insulator's conduction edge over the channel's valence edge was 0.68 eV off (root mean square), where 0.5 was allowed and predicting no change gives 0.70. A change of insulator was 0.69 eV off for electrons, against 0.64, and 0.87 for holes, against 0.92. Without silica, both were about twice as far off as predicting no change. Against internal photoemission, the conduction edges of insulators other than silica lay 0.5 eV too low on silicon, on average, and 0.5 eV too high on germanium. Barriers for holes were 0.7 eV too high on average, and Al₂O₃'s and HfO₂'s on silicon 0.9 to 2.3 eV too high. Nine of the alloy channels weren't compared, SiGe among them. The channel's gap, which the barrier for electrons subtracts, is unchecked, as are the density, the permittivity and the bonds.", "properties": {}}, "caveats": ["The potential feels no long-range field, and it sets where the ions near the interface end up, and so the interface's dipole. Melting eight pairs again in r²SCAN moved their mean barriers by up to 0.7 eV, and the standard errors leave that out.", "A stack has a gap if r²SCAN gives it over 0.3 eV at its one k-point. The others are averaged in, and the mean is unsound if they are the majority.", "By our own rule, a cell is partly crystallised if its cations' strongest Bragg peak is over half a perfect crystal's. Glassy ones have 0.15 to 0.4 of it, and some lie between.", "The hybrid's gaps of these glasses can miss those of real films by about 2 eV either way. Silica's is 9.9 eV against a measured 8.9 (Afanas'ev and Stesmans, 2000)."], "percent_of_stacks_with_a_gap": 90.0, "channel_gap_ev": 0.881, "values": {"electron_barrier_ev": 1.994, "hole_barrier_ev": 4.127, "insulator_gap_ev": 7.002, "density_g_cm3": 3.251, "optical_permittivity": 2.806}, "standard_errors_of_sampling": {"electron_barrier_ev": 0.188, "hole_barrier_ev": 0.197, "insulator_gap_ev": 0.109, "density_g_cm3": 0.065, "optical_permittivity": 0.039}, "standard_deviation_between_stacks_ev": 0.574, "with_the_glass_edges_from": {"r2scan": {"electron_barrier_ev": 1.211, "hole_barrier_ev": 2.339}, "hse06": {"electron_barrier_ev": 1.434, "hole_barrier_ev": 3.18}, "dielectric_dependent_pbe0_at_rest": {"electron_barrier_ev": 2.137, "hole_barrier_ev": 4.284}}, "tests_of_the_structures": {"stacks": {"calculated": 10, "passed": 10}, "cells_of_the_glass": {"calculated": 6, "passed": 6}}, "definitions": "The barrier for holes is the channel's valence edge less the insulator's, and that for electrons is the insulator's conduction edge less the channel's. By our own rule, the glass's valence edge passes over one filled level for every 20 anions, which in oxides usually puts it 0.2 to 0.7 eV under the highest, and with nitrogen can put it further. Its conduction edge passes over up to as many empty levels that are spread over fewer than ten atoms.", "run_times": ["r²SCAN and HSE06 on the channel's crystal in our DFT code (8 atoms): 40 s on 16 vCPUs (AMD EPYC).", "melt and quench of the insulator on the channel with PET-MAD, 10 runs (244 atoms): 1,298 to 1,813 s each on 16 vCPUs (AMD EPYC).", "r²SCAN relaxation of the stack in our DFT code, 10 runs (244 atoms): 127 to 325 s each on 16 vCPUs (AMD EPYC, Intel Xeon).", "melt, quench and vibrations of the glass with PET-MAD, on its energy's gradient, 6 runs (120 atoms): 4,502 to 6,477 s each on 4 vCPUs (AMD EPYC).", "r²SCAN relaxation of the glass in our DFT code, 6 runs (120 atoms): 83 to 500 s each on 16 vCPUs (AMD EPYC, Intel Xeon).", "levels of the glass in our DFT code, once with HSE06 and twice with dielectric-dependent PBE0, 6 runs (120 atoms): 126 to 377 s each on 16 vCPUs (AMD EPYC, Intel Xeon)."]}